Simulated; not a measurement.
{"formula": "Ta3Nb4Zn", "space_group": "P4/mmm", "property": "Bader charges", "method": {"name": "r²SCAN, with Bader's analysis of the density", "program": "our DFT code", "known_error": "In our tests on over 100 crystals, our DFT code's and VASP's mean charges of an element differed by 0.01 e in the median, and by about 0.3 e at most, in perchlorates, where our DFT code's match a calculation with all the electrons."}, "notes": ["Sites are numbered by element in the order of the structure's list, and are given only where an element's atoms differ by 0.05 e or more.", "A Bader charge is not an oxidation state: in a salt it's usually smaller, and in an alloy it also counts how the atoms share the space.", "Our own script averages the atoms' charges, and gives any maximum of the density on a bond between two like atoms of a non-metal or metalloid to those atoms.", "Electrons between the atoms, as in an electride, count as an atom's unless the density has a maximum there.", "The values leave out spin–orbit coupling."], "values": {"mean_charges_e": {"Ta": -0.07, "Nb": 0.23, "Zn": -0.71}, "charges_of_unlike_sites_e": {"Nb1": 0.12, "Nb2": 0.34}, "mean_basin_volumes_Å3": {"Ta": 18.7, "Nb": 17.0, "Zn": 15.6}}, "structure": {"cell": {"a": 3.336, "c": 12.57}, "sites": [["Ta", "1a", 0, 0, 0], ["Ta", "2g", 0, 0, 0.2586], ["Nb", "2h", 0.5, 0.5, 0.1309], ["Nb", "2h", 0.5, 0.5, 0.3861], ["Zn", "1b", 0, 0, 0.5]], "relaxed_in": "r²SCAN", "starting_structure": "a calculated one from the Alexandria database"}, "ground_state": {"method": "r²SCAN", "program": "our DFT code", "energy_above_hull_meV_per_atom": 36, "magnetic_order": "none"}, "run_times": {"this_property": ["Our DFT code, r²SCAN single point with Bader charges (8 atoms, 676 k-points): 34 s on 4 vCPUs (AMD EPYC)."]}}